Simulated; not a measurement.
{"formula": "Hf2TiZnN", "space_group": "P4/mmm", "property": "a calculation that gave no result", "of": {"calculation": "magnetocrystalline anisotropy", "settings": {"functional": "r2SCAN", "self-consistent": false}}, "method": {"name": "magnetocrystalline anisotropy, for the crystal as relaxed in r²SCAN", "program": "dft"}, "notes": ["The remaining notes are on the crystal's structure and ground state.", "r²SCAN can give a metal moments that are too large, or that the real one lacks, and can choose the wrong order."], "structure": {"cell": {"a": 4.408, "c": 4.037}, "sites": [["Hf", "2e", 0, 0.5, 0.5], ["Ti", "1a", 0, 0, 0], ["Zn", "1c", 0.5, 0.5, 0], ["N", "1b", 0, 0, 0.5]], "relaxed_in": "r²SCAN", "starting_structure": "a calculated one from the Alexandria database"}, "ground_state": {"method": "r²SCAN", "program": "dft", "energy_above_hull_meV_per_atom": 102, "magnetic_order": "antiferromagnetic"}, "notes_on_the_results": {"notes": ["The anisotropy is not settled, since the spins' response to spin–orbit coupling could not be solved."]}, "run_times": {"this_calculation": ["r²SCAN single point with force-theorem magnetic anisotropy, stopped by an error (10 atoms, 250 k-points, spin-polarised): 21 s on 16 vCPUs (AMD EPYC)."]}}